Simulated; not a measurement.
{"formula": "SrSn2Se4", "space_group": "Fdd2", "property": "the band gap in LAK, TASK, mTASK or HLE17, semilocal stand-ins for a hybrid", "method": {"name": "a meta-GGA made for gaps, starting from the crystal as relaxed in r²SCAN+rVV10", "program": "VASP 6.6.1", "settings": {"functional": "LAK"}, "run_in": "LAK", "in_general": "Each meta-GGA is self-consistent on the ground state's structure and magnetic order, without spin–orbit coupling. Against measured gaps, our mean signed errors for s–p semiconductors and for insulators over 4.5 eV were: TASK +0.1 and −0.5 eV, mTASK +0.4 and +0.5, LAK −0.2 and −2.4, HLE17 −0.3 and −1.7, and r²SCAN −0.6 and −2.5. All were low for oxides with empty d shells, and TASK averaged −0.7 in oxides and fluorides. VASP gives the levels, and our own scripts find the band edges. Any check in GPAW calls Libxc through a wrapper of our own for LAK and HLE17, and makes some of its PAW files afresh."}, "values": {"band_gap_in_LAK_in_eV": 1.7, "excess_of_the_least_direct_gap_over_the_band_gap_in_LAK_in_eV": 0.03}, "structure": {"cell": {"a": 21.085, "b": 21.079, "c": 15.098}, "sites": [["Sr", "8a", 0, 0, 0], ["Sr", "8a", 0, 0, 0.4777], ["Sr", "16b", 0.0031, 0.2465, 0.9911], ["Sn", "16b", 0.0575, 0.1259, 0.1938], ["Sn", "16b", 0.0856, 0.3764, 0.2714], ["Sn", "16b", 0.1064, 0.3744, 0.7759], ["Sn", "16b", 0.1126, 0.1247, 0.7525], ["Se", "16b", 0.0376, 0.3744, 0.5915], ["Se", "16b", 0.0249, 0.1221, 0.8676], ["Se", "16b", 0.0147, 0.1274, 0.3503], ["Se", "16b", 0.0299, 0.3763, 0.0771], ["Se", "16b", 0.1099, 0.2228, 0.6539], ["Se", "16b", 0.1101, 0.028, 0.6511], ["Se", "16b", 0.1191, 0.2224, 0.1422], ["Se", "16b", 0.1191, 0.0288, 0.1432]], "relaxed_in": "r²SCAN+rVV10", "starting_structure": "a measured one from the Crystallography Open Database"}, "notes_on_the_results": {"notes": ["Band gap in LAK, by VASP, on the structure that r²SCAN+rVV10 gave: 1.70 eV, indirect, from a point near k = (0.17, 0, 0.25) to a point near k = (0, 0, 0.4). At their nearest, the two edges' k-points lie 0.08 Å⁻¹ apart. The least direct gap is 1.72 eV, at a point near k = (0, 0, 0.34). Here k is in the reciprocal axes of the conventional cell.", "Band gap in r²SCAN+rVV10 itself, by our DFT code in the ground state: 1.50 eV, indirect, from a point near k = (0.28, 0, 0.32) to a point near k = (0, 0, 0.39)."]}, "run_times": {"this_calculation": ["VASP, LAK ground state and band-edge search (56 atoms, 2×2×2 k-mesh): 78 min on 60 vCPUs (Intel Xeon)."]}}